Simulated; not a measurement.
{"formula": "Sr2InRuO6", "space_group": "Fm-3m", "property": "magnetic ordering temperature, exchange couplings and magnons", "method": {"name": "r²SCAN linear response, with a classical Monte Carlo", "program": "The DFT code and UppASD 6.0.2", "known_error": "On insulators it came within a fifth of the measured ordering temperature for 10 of 16 in our first test, but within a quarter for only 3 of 11 in a second, where it gave 0.5 to 5 times the measured one."}, "notes": ["These values belong to the calculated collinear order, which may well not be the real one, and another order would have others.", "The spins are turned slightly, with all the electrons free to relax, and the energy is mapped on E = −Σ J e·e over pairs of unit vectors, so a positive J favours parallel spins.", "The response is on a k-mesh of 72 points, with 212 empty bands and a smearing of 0.05 eV.", "The model leaves out anisotropy, which can hold a collinear order against a small gain.", "The Curie–Weiss temperature is much rougher than an ordering temperature, and can have the wrong sign where couplings compete.", "A coupling's neighbours are the number of such pairs that an atom of its first site has, on average.", "With the same couplings, quantum spins S would have mean-field and Curie–Weiss temperatures (S + 1)/S times as large as these classical ones.", "The remaining notes are on the crystal's structure and ground state.", "r²SCAN can choose the wrong magnetic order, or give one to a crystal that really has none."], "caution": "Some of these results are doubtful; see the notes after them.", "values": {"neel_temperature_K": null, "mean_field_temperature_K": null, "curie_weiss_temperature_K": -208, "model_keeps_the_order": false, "magnon_bandwidth_meV": null, "mean_spins_with_what_they_induce_μB": {"Ru": 2.92}, "chief_couplings": [{"pair": "Ru–Ru", "distance_Å": 5.71, "neighbours": 12, "spins": "67% opposed", "J_meV": -4.5}, {"pair": "Ru–Ru", "distance_Å": 8.07, "neighbours": 6, "spins": "parallel", "J_meV": 0.08}, {"pair": "Ru–Ru", "distance_Å": 9.89, "neighbours": 24, "spins": "67% opposed", "J_meV": -0.01}]}, "structure": {"cell": {"a": 8.074}, "sites": [["Sr", "8c", 0.25, 0.25, 0.25], ["In", "4a", 0, 0, 0], ["Ru", "4b", 0.5, 0.5, 0.5], ["O", "24e", 0.2604, 0, 0]], "relaxed_in": "r²SCAN", "starting_structure": "a calculated one from the Alexandria database"}, "ground_state": {"method": "r²SCAN", "program": "dft", "energy_above_hull_meV_per_atom": 34, "magnetic_order": "antiferromagnetic"}, "notes_on_the_results": {"notes": ["In this calculation it is an insulator. The moment on O (0.11 μB) counts as induced, and not as a spin.", "All of one atom's couplings add up to: Ru +12.8 meV. In such a sum each counts as positive where it favours this order. The model fades them out between 7 and 14 Å, and each sum is of the faded ones, though the chief couplings are given whole. Pairs that the crystal's symmetry relates have different couplings in this order, which no Heisenberg model on a rigid lattice would give. The couplings are therefore averaged, and then add up to: Ru +18.6 meV. In the model, parallel spins lie 36 meV per spin above this order, with the structure held.", "In the model this order is stable against every small turn, so no spiral, canting or other order lies lower. That is for the averaged couplings. With those that were calculated, a small turn lowers this order's energy markedly, so a canted state or another order may lie lower.", "In a classical Monte Carlo (UppASD) it orders at 26 K, against 72 K in mean field. Couplings that oppose this order cancel 49% of those that favour it. The Monte Carlo's figure is sensitive to errors in that share.", "Magnons, by UppASD's linear spin-wave theory without anisotropy: their band is 25 meV wide, and long waves travel at 15 km/s in the fastest direction and 2.5 in the slowest.", "Since the couplings that were calculated leave this order far from stable, neither its ordering temperatures nor its magnons count as values.", "In our tests this response put near neighbours' couplings up to about 4 meV too far in favour of the order that it started from. With couplings as weak as these, that can decide whether the order is stable, and raise its temperature and its magnons' energies and speeds.", "The remaining notes are on the crystal's structure and ground state.", "The crystal lies 34 meV per atom above another structure of this formula, one from our own calculations in space group P2_1/c.", "Without a U, the gap in r²SCAN of a compound with moments on an open d shell can be several times too narrow.", "The ground state leaves out spin–orbit coupling, which is strong on Ru, and can change or remove the moments, and with them the order and any gap."]}, "run_times": {"this_property": ["r²SCAN single point (20 atoms, 64 k-points, spin-polarised, light settings): 17 s on 4 vCPUs (Intel Xeon).", "r²SCAN single point with exchange couplings (20 atoms, 72 k-points, spin-polarised): 76 s on 16 vCPUs (AMD EPYC).", "UppASD, classical Heisenberg Monte Carlo temperature scan with the model's ground state and spin waves (2 spins and 86 couplings per cell, supercells of some thousands of spins): 25 s on 16 vCPUs (AMD EPYC).", "Together these used 28 vCPU-minutes."]}}